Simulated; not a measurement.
{"material": "amorphous SiO₂/largely crystalline HfO₂ with an oxide layer of 75% Pb and 25% V", "family": "dipole layers between amorphous silica and largely crystalline hafnia", "design": {"dopant": "Pb", "codopant": "V", "share": 25}, "added_cations_1e14_per_cm2": {"Pb": 5.44, "V": 1.81}, "method": "Learned potentials made this structure. NEP89 quenched the two films, and PET-MAD relaxed them, and then, with every mass set to 25 u, melted the middle of the stack at 5000 K, held it at 3200 K for 4.5 ps, cooled it to 1400 K in 9 ps and then to 100 K, and relaxed it. r²SCAN at 500 eV (PAW, Γ point, dipole correction) then relaxed it for up to 12 steps, towards 0.12 eV/Å. Atoms tagged 0 stayed where the potentials put them, and those tagged 2 moved as one body. The undoped stacks' and crystalline oxides' values were calculated beforehand in the DFT code, with the same PAW files. A threshold shift is the vacuum step of a blank, which is the same stack with a layer of HfO₂, less this stack's.", "check_against_measurements": "This method missed its check: for six elements, differences between mean shifts were 0.32 V off, where 0.25 was allowed and predicting no change gives 0.44. That supports a large change's direction, and not its size. The other quantities are unchecked. No measured shift was compared for Pb. No measured shift was compared for V.", "limits": "There is no silicon channel, gate metal or fixed charge, and the layer was put at the interface by hand. The potentials have no explicit long-range electrostatics. PET-MAD's energies favour large dipoles more than r²SCAN's do, so it probably exaggerates differences between layers. The slab's free faces can set its gap. The melt's height is fixed by an assumed volume for each oxide, which the added thickness mostly repeats.", "note": "This is one small glass. Its step scatters from glass to glass by 0.6 to 1.2 V, depending on the layer, so only the mean of many is a prediction. A state's shares are as the DFT code divides it among the atoms, and another division would give other shares.", "zero_of_the_shifts": "The blank only adds HfO₂ to HfO₂, which should shift nothing, yet its vacuum step lies 0.26 ± 0.05 V from that of the stack with no layer, for an unknown cause. So the zero of these shifts is unsure by about that much, and those from the blank were mostly more negative than the measured ones.", "threshold_shift_of_all_cells_V": {"mean": -0.784, "standard_error": 0.07, "cells": 127, "mean_from_the_stack_with_no_layer": -0.523}, "r2SCAN": {"vacuum_step_hafnia_less_silica_eV": -1.106, "slab_gap_eV": 3.067, "highest_filled_state_shares": {"O": 0.84, "Si": 0.02, "Hf": 0.03, "V": 0.0, "Pb": 0.1}, "lowest_empty_state_shares": {"O": 0.27, "Si": 0.0, "Hf": 0.06, "V": 0.65, "Pb": 0.02}, "threshold_shift_V": 0.015, "largest_force_left_eV_per_angstrom": 0.094, "dopants": {"Pb": {"effective_coordination_number": 3.11, "oxygen_bond_angstrom": 2.312, "share_of_its_oxygens_on_Si": 0.37, "share_of_its_oxygens_on_Hf": 0.63}, "V": {"effective_coordination_number": 3.83, "oxygen_bond_angstrom": 1.706, "share_of_its_oxygens_on_Si": 0.0, "share_of_its_oxygens_on_Hf": 0.75}}, "Si_O_Si_bridges": 45, "oxygens_on_one_Si": 6, "O_O_bonds": 0}, "structure_from_the_learned_potentials": {"cell_angstrom": [10.5, 10.5, 30.0], "elements": "O O O Si O O Si Si O O O O O O Si O O Si Si O O O Si O O Si Si Si Si O O O Si Si O O O O O O O O O Si O Si O O O O O O Si Si Si O Si O Si O Si O O Si O Si Si O O O O O O O Hf Hf O O O Hf O O O Hf O Hf Hf O O O O Hf O Hf O O Hf O Hf O Hf O O Hf O Hf O O O O O O Hf O O O O Hf Hf Hf O O O O O Hf O Hf O O O Hf Hf Hf O O Hf O Hf O O O O O O O O V O Pb V Pb O O Pb O O O Pb Pb O O Pb", "tags": "0101010001001100011110011111000000101000011100110011001110000000111100112121111221111222211111112111122221221222211122112221111212112112212211211111111111111111111", "positions_angstrom": [[1.491, 1.993, 8.87], [2.221, 4.148, 10.244], [9.067, 2.102, 5.364], [5.855, 7.924, 13.296], [9.126, 8.83, 7.521], [2.891, 5.573, 12.262], [10.117, 4.784, 8.245], [3.852, 3.66, 6.533], [1.049, 8.034, 7.588], [5.259, 8.639, 9.949], [8.272, 7.332, 5.521], [5.706, 0.946, 8.091], [7.374, 2.152, 9.798], [0.307, 10.134, 9.113], [5.2, 6.271, 7.147], [8.322, 10.027, 5.326], [3.523, 3.583, 8.093], [0.657, 1.0, 9.884], [2.07, 4.232, 11.854], [0.505, 4.309, 12.246], [9.448, 8.897, 12.019], [2.605, 4.09, 5.62], [10.39, 8.672, 8.524], [1.648, 0.703, 11.194], [7.665, 7.605, 10.482], [8.371, 2.142, 11.103], [6.679, 8.872, 10.622], [9.72, 4.749, 11.379], [1.323, 4.971, 5.995], [8.034, 4.657, 5.718], [4.728, 7.453, 6.141], [4.507, 6.543, 8.595], [7.152, 0.854, 8.842], [3.943, 8.838, 6.437], [2.956, 7.593, 10.45], [4.949, 4.838, 6.443], [10.07, 4.735, 9.816], [9.481, 3.463, 7.541], [6.614, 1.457, 5.645], [8.233, 0.871, 7.623], [0.058, 4.29, 5.255], [7.347, 10.101, 9.826], [2.662, 2.86, 12.481], [4.003, 7.93, 9.264], [1.112, 4.947, 7.623], [1.286, 8.006, 5.976], [9.852, 1.71, 10.524], [3.716, 2.023, 10.25], [4.82, 10.1, 6.01], [6.773, 6.34, 7.408], [8.47, 3.738, 11.601], [10.166, 7.68, 9.767], [9.26, 3.594, 5.924], [5.319, 1.043, 6.5], [2.748, 2.939, 9.31], [4.382, 7.55, 12.726], [3.082, 1.472, 11.668], [9.29, 6.03, 7.606], [9.034, 8.709, 5.897], [0.013, 8.662, 5.247], [8.076, 6.075, 6.524], [2.578, 8.879, 5.587], [1.52, 6.485, 5.498], [8.101, 0.973, 6.0], [6.446, 9.047, 12.23], [2.93, 7.23, 12.062], [9.195, 7.652, 11.073], [9.338, 6.23, 11.858], [3.565, 8.89, 8.016], [4.25, 2.17, 6.104], [4.001, 0.521, 12.497], [7.833, 1.304, 12.315], [6.965, 5.402, 24.046], [9.424, 3.543, 19.621], [4.253, 5.639, 24.146], [3.096, 8.853, 20.1], [9.444, 0.85, 19.253], [7.294, 3.94, 20.806], [2.037, 4.437, 17.933], [4.37, 1.736, 24.186], [8.277, 0.288, 24.188], [6.792, 0.18, 20.546], [4.581, 4.96, 18.993], [9.7, 7.139, 17.676], [1.323, 9.964, 20.591], [7.034, 7.33, 23.36], [1.471, 3.595, 22.577], [5.331, 7.352, 24.579], [0.051, 3.519, 24.165], [2.837, 7.398, 18.616], [0.146, 8.884, 17.951], [8.785, 5.507, 20.248], [2.319, 3.997, 20.552], [4.872, 3.852, 15.607], [8.36, 1.465, 21.888], [8.193, 5.76, 18.26], [9.627, 9.11, 23.981], [3.426, 9.59, 22.016], [2.031, 5.8, 19.539], [5.115, 8.867, 19.827], [8.048, 2.1, 20.032], [8.094, 8.088, 24.753], [8.38, 6.212, 22.215], [9.243, 5.139, 23.74], [5.76, 1.986, 22.753], [5.323, 0.244, 18.923], [2.784, 2.146, 23.104], [4.963, 5.426, 22.331], [3.306, 10.19, 18.62], [2.399, 5.052, 23.583], [3.048, 0.028, 24.345], [8.552, 9.043, 22.271], [6.455, 3.908, 22.598], [7.505, 9.119, 18.471], [6.878, 1.718, 18.359], [4.047, 2.763, 17.066], [10.326, 6.799, 24.226], [4.242, 8.966, 23.815], [6.889, 8.968, 16.505], [7.12, 8.548, 20.332], [4.7, 3.686, 24.66], [5.561, 0.047, 24.306], [8.088, 3.326, 23.644], [9.127, 7.811, 19.948], [0.118, 5.968, 19.225], [10.135, 9.562, 19.665], [0.562, 6.3, 16.44], [9.454, 1.831, 23.522], [6.482, 2.415, 15.679], [0.275, 0.382, 24.133], [3.232, 5.128, 15.5], [3.658, 3.252, 18.938], [6.897, 0.146, 22.68], [6.104, 6.01, 18.247], [4.562, 1.834, 19.864], [2.946, 7.38, 24.041], [1.756, 0.25, 22.612], [2.222, 7.119, 21.056], [1.363, 6.857, 22.834], [5.868, 8.8, 22.412], [0.476, 1.856, 22.052], [0.118, 5.171, 22.059], [0.905, 8.826, 22.949], [5.506, 7.581, 17.288], [0.883, 3.697, 15.634], [1.725, 7.933, 12.792], [8.371, 7.496, 16.16], [1.682, 4.943, 16.256], [5.412, 10.285, 16.968], [6.027, 0.843, 13.57], [7.586, 1.689, 16.704], [0.246, 2.466, 18.122], [6.643, 6.489, 13.358], [8.936, 2.673, 16.797], [5.712, 4.849, 11.982], [5.313, 3.65, 13.688], [8.005, 0.165, 16.029], [5.926, 8.67, 14.705], [0.561, 9.712, 13.16], [8.029, 5.544, 15.0], [6.774, 6.595, 20.128], [6.213, 5.068, 16.385], [3.502, 8.743, 16.778]]}, "structure_after_r2SCAN": {"cell_angstrom": [10.5, 10.5, 30.0], "elements": "O O O Si O O Si Si O O O O O O Si O O Si Si O O O Si O O Si Si Si Si O O O Si Si O O O O O O O O O Si O Si O O O O O O Si Si Si O Si O Si O Si O O Si O Si Si O O O O O O O Hf Hf O O O Hf O O O Hf O Hf Hf O O O O Hf O Hf O O Hf O Hf O Hf O O Hf O Hf O O O O O O Hf O O O O Hf Hf Hf O O O O O Hf O Hf O O O Hf Hf Hf O O Hf O Hf O O O O O O O O V O Pb V Pb O O Pb O O O Pb Pb O O Pb", "tags": "0101010001001100011110011111000000101000011100110011001110000000111100112121111221111222211111112111122221221222211122112221111212112112212211211111111111111111111", "positions_angstrom": [[1.491, 1.993, 8.87], [2.247, 4.156, 10.24], [9.067, 2.102, 5.364], [5.888, 8.02, 13.288], [9.126, 8.83, 7.521], [2.953, 5.58, 12.254], [10.117, 4.784, 8.245], [3.852, 3.66, 6.533], [1.049, 8.034, 7.588], [5.294, 8.641, 9.906], [8.272, 7.332, 5.521], [5.706, 0.946, 8.091], [7.382, 2.157, 9.791], [0.315, 10.133, 9.108], [5.2, 6.271, 7.147], [8.322, 10.027, 5.326], [3.523, 3.583, 8.093], [0.666, 0.994, 9.885], [2.111, 4.247, 11.85], [0.546, 4.347, 12.24], [9.454, 8.871, 12.071], [2.605, 4.09, 5.62], [10.39, 8.672, 8.524], [1.659, 0.696, 11.19], [7.674, 7.61, 10.491], [8.381, 2.137, 11.098], [6.698, 8.887, 10.603], [9.747, 4.746, 11.379], [1.323, 4.971, 5.995], [8.034, 4.657, 5.718], [4.728, 7.453, 6.141], [4.507, 6.543, 8.595], [7.152, 0.854, 8.842], [3.943, 8.838, 6.437], [2.998, 7.61, 10.47], [4.949, 4.838, 6.443], [10.082, 4.736, 9.815], [9.481, 3.463, 7.541], [6.614, 1.457, 5.645], [8.233, 0.871, 7.623], [0.058, 4.29, 5.255], [7.385, 10.097, 9.803], [2.666, 2.861, 12.471], [4.017, 7.936, 9.261], [1.112, 4.947, 7.623], [1.286, 8.006, 5.976], [9.858, 1.694, 10.525], [3.719, 2.014, 10.249], [4.82, 10.1, 6.01], [6.773, 6.34, 7.408], [8.507, 3.727, 11.604], [10.17, 7.694, 9.78], [9.26, 3.594, 5.924], [5.319, 1.043, 6.5], [2.752, 2.934, 9.312], [4.401, 7.605, 12.766], [3.086, 1.471, 11.67], [9.29, 6.03, 7.606], [9.034, 8.709, 5.897], [0.013, 8.662, 5.247], [8.076, 6.075, 6.524], [2.578, 8.879, 5.587], [1.52, 6.485, 5.498], [8.101, 0.973, 6.0], [6.442, 9.112, 12.187], [2.969, 7.24, 12.08], [9.202, 7.656, 11.087], [9.334, 6.221, 11.854], [3.565, 8.89, 8.016], [4.25, 2.17, 6.104], [3.998, 0.535, 12.524], [7.813, 1.302, 12.297], [7.345, 5.745, 23.886], [9.773, 3.871, 19.456], [4.633, 5.982, 23.986], [3.443, 9.19, 19.943], [9.789, 1.19, 19.08], [7.637, 4.271, 20.623], [2.344, 4.771, 17.761], [4.749, 2.08, 24.025], [8.657, 0.631, 24.028], [7.153, 0.536, 20.399], [4.849, 5.297, 18.847], [10.064, 7.439, 17.5], [1.67, 10.282, 20.401], [7.414, 7.673, 23.199], [1.851, 3.938, 22.416], [5.711, 7.695, 24.418], [0.43, 3.863, 24.005], [3.144, 7.752, 18.443], [0.469, 9.216, 17.726], [9.145, 5.829, 20.074], [2.67, 4.294, 20.384], [5.174, 4.124, 15.499], [8.737, 1.823, 21.724], [8.549, 6.071, 18.098], [10.007, 9.453, 23.821], [3.786, 9.928, 21.856], [2.417, 6.136, 19.372], [5.443, 9.208, 19.702], [8.379, 2.421, 19.868], [8.473, 8.431, 24.592], [8.76, 6.555, 22.054], [9.623, 5.482, 23.579], [6.14, 2.329, 22.592], [5.702, 0.543, 18.721], [3.163, 2.489, 22.943], [5.343, 5.77, 22.171], [3.672, 10.542, 18.471], [2.779, 5.395, 23.422], [3.428, 0.372, 24.185], [8.932, 9.386, 22.11], [6.835, 4.251, 22.437], [7.674, 9.584, 18.31], [7.26, 2.031, 18.139], [4.349, 3.065, 16.934], [10.706, 7.142, 24.065], [4.622, 9.309, 23.655], [7.171, 9.266, 16.354], [7.438, 8.894, 20.172], [5.08, 4.03, 24.5], [5.941, 0.39, 24.145], [8.468, 3.67, 23.484], [9.423, 8.199, 19.69], [0.485, 6.329, 19.083], [10.491, 9.908, 19.449], [0.866, 6.579, 16.235], [9.834, 2.174, 23.362], [6.841, 2.75, 15.475], [0.655, 0.725, 23.972], [3.613, 5.5, 15.398], [3.982, 3.548, 18.824], [7.277, 0.49, 22.519], [6.429, 6.298, 18.119], [5.004, 2.18, 19.68], [3.326, 7.723, 23.881], [2.136, 0.593, 22.452], [2.619, 7.427, 20.902], [1.742, 7.2, 22.674], [6.247, 9.144, 22.252], [0.857, 2.196, 21.891], [0.497, 5.512, 21.904], [1.284, 9.169, 22.788], [5.832, 7.88, 17.219], [1.323, 3.971, 15.442], [1.727, 7.906, 12.782], [8.673, 7.833, 16.032], [2.042, 5.259, 16.078], [5.687, 10.607, 16.743], [6.017, 1.006, 13.584], [7.947, 1.999, 16.486], [0.599, 2.813, 17.948], [6.694, 6.596, 13.36], [9.312, 2.964, 16.574], [5.79, 4.981, 11.914], [5.36, 3.722, 13.564], [8.303, 0.441, 15.838], [6.029, 8.824, 14.663], [0.595, 9.705, 13.173], [8.33, 5.842, 14.886], [7.122, 6.936, 19.962], [6.534, 5.346, 16.269], [3.801, 9.093, 16.608]]}, "run_times": ["melt and quench of 2 cells with the learned potential PET-MAD, 64 runs (163 atoms): 3,244 to 5,828 s each on 4 vCPUs (AMD EPYC, Intel Xeon).", "r²SCAN relaxation, 127 runs (163 atoms): 108 to 819 s each on 16 vCPUs (AMD EPYC, Intel Xeon).", "HSE06 single point, 4 runs (163 atoms): 756 to 891 s each on 16 vCPUs (AMD EPYC)."]}